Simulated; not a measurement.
{"formula": "Ti2AuZn2", "space_group": "P4/mbm", "property": "relaxed structure and formation energy", "method": {"name": "r²SCAN", "program": "our DFT code", "known_error": "On alloys and other crystals with few anions or none in our tests, it missed measured formation enthalpies by 0.05 eV per atom and volumes by 1.5% on average. Its competing phases and elements may have used any of our builds. Put on one zero, their energies agreed within 0.13 meV per atom in nine of ten, but about one magnetic run in fifty ended in another state."}, "notes": ["A learned potential took the relaxation's first steps, and DFT finished it. No distortion of lower symmetry was looked for, except any that an order of spins or orbitals brings, so the crystal may be unstable against one.", "The values with spin–orbit coupling rest on a further run, with no atom moved and the spins started along c. All the others leave it out. In our tests on six compounds, our DFT code and VASP differed by 0.01 eV per atom on average in the coupling's effect on the formation energy.", "The hull is built from a list of measured and predicted phases of these elements, in the same method. Most of those were relaxed by a learned potential and then loosely by DFT, which in a few left the potential's cell as it was.", "In our tests the cohesive energies of 22 transition metals missed by 0.4 eV per atom on average, and a compound carries its elements' errors in proportion.", "The states at the Fermi level are averaged over about 0.1 eV.", "The formation energy is relative to ω-Ti (lower in r²SCAN than its usual form), fcc Au and hcp Zn.", "Our list of phases has no other structure of this formula, so none was compared."], "caution": "Some of these results are doubtful; see the notes after them.", "values": {"formation_energy_eV_per_atom": -0.262, "energy_above_hull_meV_per_atom": 103, "cohesive_energy_eV_per_atom": 3.41, "band_gap_eV": 0.0, "states_at_fermi_level_per_eV_per_atom": 0.61, "unenhanced_sommerfeld_coefficient_mJ_per_K2_per_mol_of_atoms": 1.44, "density_g_per_cm3": 8.93, "volume_Å3_per_atom": 15.76, "magnetic_order": "antiferromagnetic", "kind_of_order_is_decided_in_this_method": false, "net_moment_μB_per_formula_unit": 0.0, "formation_energy_with_spin_orbit_eV_per_atom": -0.278, "band_gap_with_spin_orbit_eV": 0.0, "states_at_fermi_level_with_spin_orbit_per_eV_per_atom": 0.62, "dimensions_of_bonding": 3, "is_polar": false, "nearest_neighbours_Å": {"Zn–Zn": 2.44, "Au–Zn": 2.59, "Ti–Zn": 2.61}, "neighbours": {"Ti": "6 Zn (2 at 2.61 and 4 at 2.68 Å), 4 Au at 3.05 Å and 5 Ti (1 at 3.13 and 4 at 3.49 Å)", "Au": "4 Zn at 2.59 Å and 8 Ti at 3.05 Å [distorted cuboctahedron]", "Zn": "1 Zn at 2.44 Å, 2 Au at 2.59 Å and 6 Ti (2 at 2.61 and 4 at 2.68 Å)"}, "shortest_distances_of_other_pairs_Å": {"Au–Au": 3.6}, "lowest_mixture_of_other_formulas": [{"formula": "TiZn2", "space_group": "P6_3/mmc", "share_of_atoms": 0.6, "formation_energy_eV_per_atom": -0.29, "structure_is_from": "the Materials Project"}, {"formula": "TiAu", "space_group": "Pmma", "share_of_atoms": 0.4, "formation_energy_eV_per_atom": -0.478, "structure_is_from": "the Materials Project"}], "energy_above_that_mixture_meV_per_atom": 103}, "structure": {"cell": {"a": 6.62, "c": 3.596}, "sites": [["Ti", "4g", 0.1673, 0.6673, 0], ["Au", "2b", 0, 0, 0.5], ["Zn", "4h", 0.3695, 0.8695, 0.5]], "relaxed_in": "r²SCAN", "before_relaxation": {"source": "a calculated one from the Alexandria database", "space_group": "P4/mbm", "cell": {"a": 6.709, "c": 3.586}, "sites": [["Ti", "4g", 0.166, 0.666, 0], ["Au", "2b", 0, 0, 0.5], ["Zn", "4h", 0.3688, 0.8688, 0.5]]}}, "notes_on_the_results": {"notes": ["The magnetic order is undecided, since the lowest states are too close to rank with confidence. Only some starts reach its moments, and DFT often gives such a metal moments that the real one lacks, so this one's may not be real."]}, "run_times": {"relaxation_and_ground_state": ["The learned potential PET-MAD, first guess at the structure, which DFT may not use (10 atoms): 27 s on 4 vCPUs (AMD EPYC).", "Our DFT code, r²SCAN single point, 11 runs: from 11 s (10 atoms, 192 k-points, light settings) to 43 s (10 atoms, 192 k-points, spin-polarised, light settings) on 4 vCPUs (Intel Xeon), summing to 5.0 min.", "Our DFT code, r²SCAN single point, 7 runs (spin-polarised): from 11 s (20 atoms, 96 k-points, light settings) to 24 s (20 atoms, 288 k-points) on 16 vCPUs, summing to 1.9 min.", "Our DFT code, r²SCAN relaxation (10 atoms, 224 k-points, 6 steps): 31 s on 4 vCPUs (Intel Xeon).", "Our DFT code, r²SCAN relaxation (20 atoms, 288 k-points, spin-polarised, 4 steps): 44 s on 16 vCPUs (Intel Xeon).", "Our DFT code, r²SCAN single point with band energies (20 atoms, 288 k-points, bands at 118 k-points, spin-polarised): 44 s on 16 vCPUs (AMD EPYC).", "Our DFT code, r²SCAN single point with density of states (20 atoms, 72 k-points, 576-point k-mesh for the density of states, spin-polarised): 42 s on 16 vCPUs (Intel Xeon).", "Our DFT code, r²SCAN+SOC single point with density of states (20 atoms, 72 k-points, 576-point k-mesh for the density of states): 82 s on 16 vCPUs (AMD EPYC).", "Together these used 1.8 vCPU-hours."]}}